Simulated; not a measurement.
{"formula": "MgAg4Au", "space_group": "C2/m", "property": "optical response and colour of a metal", "method": {"name": "r²SCAN", "program": "dft", "known_error": "In our tests on 21 metals, its reflectance near 633 nm missed the measured one by 4 percentage points in the median, but by 19 to 28 in copper, TiN and AuAl₂, and in an earlier test by 38 in VN."}, "notes": ["The spectrum is that of independent particles, without local fields or spin–orbit coupling. The free electrons' damping isn't calculated, but taken as 0.1 eV. The transitions between bands are smeared by 0.1 eV, and their lifetimes, which would smooth peaks and dips, are left out.", "A reflectance is a flat surface's at normal incidence, and the colour is that of its mirror reflection in daylight. They and ε are means over polarisations. The film is free-standing and has that mean ε, and the sunlight is AM1.5G. The sphere is far smaller than the wavelength, and a value for a range is a mean over photon energy.", "r²SCAN puts the filled d bands of Ag too high, so any transitions from them begin too low, in a true metal by some tenths of an eV.", "The lowest plasmon is taken as the first energy at which ε₁ rises through zero with an ε₂ under 2, or under 5 if that zero is sharp."], "structure": {"cell": {"a": 9.196, "b": 4.147, "c": 5.752, "beta": 108.12}, "sites": [["Mg", "2a", 0, 0, 0], ["Ag", "4i", 0.3344, 0, 0.1668], ["Ag", "4i", 0.3331, 0, 0.6685], ["Au", "2c", 0, 0, 0.5]], "relaxed_in": "r²SCAN", "starting_structure": "a calculated one from the Alexandria database"}, "values": {"unscreened_plasma_energy_of_free_electrons_eV": 8.17, "least_unscreened_plasma_energy_over_polarisations_eV": 7.77, "polarisation_of_plasmon_and_onset": "none, as they are those of the mean ε", "lowest_plasmon_eV": null, "interband_onset_eV": null, "reflectance_percent": {"450 nm": 66, "550 nm": 86, "633 nm": 91, "650 nm": 91}, "permittivity_at_633_nm": {"ε1": -17, "ε2": 3.6}, "interband_ε2": {"0.5 eV": 70, "0.75 eV": 32, "1 eV": 13, "1.25 eV": 7.0, "1.5 eV": 4.5, "2 eV": 2.7, "3 eV": 3.5, "5 eV": 3.8}, "plasmonic_quality_−ε1/ε2_at_633_nm": 4.7, "colour_CIELAB": {"L*": 94, "a*": 0, "b*": 14, "C*": 14}, "sunlight_absorbed_by_an_opaque_piece_percent": 14, "daylight_through_a_10_nm_film_percent": 51, "width_of_hyperbolic_range_eV": 0.0, "absorption_of_a_small_sphere_in_water_um2_per_um3": {"400 to 700 nm": 33, "700 to 1350 nm": 0.93}, "mean_interband_ε2_from_800_to_2500_nm": 21}, "ground_state": {"method": "r²SCAN", "program": "dft", "energy_above_hull_meV_per_atom": 58, "magnetic_order": "none"}, "notes_on_the_results": {"notes": ["The free electrons' plasma energy is 8.17 eV (8.5 along a, 8.3 along b and 7.8 perpendicular to the ab plane). The mean ε₁ first rises through zero at 7.09 eV, but with an ε₂ of 2.2 that is too damped to count as a plasmon. With such a loss a zero counts only if its width is under a fifth of its energy, and this one's width is more than that energy. The mean ε has no plasmon up to 23 eV.", "Up to 8 eV, the mean ε₂ of the transitions between bands has local peaks of 4.2 at 2.7 eV and 4.8 at 4.1 eV. It is already over 1 at 0.3 eV, the lowest energy that is looked at, so no onset is given.", "Between 0.5 and 5 eV, a small sphere of it in water absorbs with its most prominent peak at 3.17 eV, where its cross-section for each volume is 98 μm² per μm³ and ε is −3.3 + 3.0i for the polarisation that absorbs most. The sphere's plasmon needs ε₁ near −3.5 and a small ε₂.", "From 6.94 eV to 7.19 eV, ε₁ is negative for one polarisation and positive for another. But to count as hyperbolic it has to be larger in size than ε₂ in both, and no such range is 0.05 eV wide. Within that stretch it comes nearest at 7.11 eV, where ε is −0.07 + 2.2i at 51° from a and 0.07 + 2.3i at 33° from c."]}, "run_times": {"this_property": ["r²SCAN single point with independent-particle optics (6 atoms, 576 k-points, 87 bands, k·p interpolation between the k-points): 1.8 min on 4 vCPUs (AMD EPYC)."]}}